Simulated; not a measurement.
{"formula": "Y6RuAg5", "space_group": "Cmmm", "property": "Mössbauer parameters", "of": {"nucleus": "99Ru"}, "method": {"name": "r²SCAN", "program": "dft", "known_error": "In our tests its isomer shifts missed 11 measured ones by 0.06 mm/s on average, of a range of 1.9."}, "notes": ["The parameters are for atoms at rest. Velocities are for the γ ray of 89.4 keV. The coupling is eQVzz, for the excited level's tabulated quadrupole moment Q of +231 mb (Stone, IAEA, INDC(NDS)-0833, 2021).", "The isomer shift is against Ru metal, from the density at the nucleus by a straight line that is fitted to the measured shifts of 11 sites. Four of those are complex ions, which we calculated in salts of our own choice. We haven't compared this nucleus's calculated couplings with measured ones."], "caution": "Some of these results are doubtful; see the notes after them.", "values": {"sites": {"Ru": {"isomer_shift_mm_per_s": 0.05, "quadrupole_coupling_mm_per_s": -0.13, "Vzz_1e21_V_per_m2": -1.71, "asymmetry": 0.23, "Vzz_axis": "along a"}}}, "structure": {"cell": {"a": 5.075, "b": 15.2, "c": 7.176}, "sites": [["Y", "4k", 0, 0, 0.2361], ["Y", "8n", 0, 0.3406, 0.2426], ["Ru", "2b", 0.5, 0, 0], ["Ag", "2c", 0.5, 0, 0.5], ["Ag", "4i", 0, 0.1709, 0], ["Ag", "4j", 0, 0.1678, 0.5]], "relaxed_in": "r²SCAN", "starting_structure": "a calculated one from the Alexandria database"}, "ground_state": {"method": "r²SCAN", "program": "dft", "energy_above_hull_meV_per_atom": 13, "magnetic_order": "none"}, "notes_on_the_results": {"notes": ["At Ru, a coarser mesh of k-points changes the quadrupole coupling by 0.01 mm/s.", "By Löwdin's projections, Ru's d orbitals hold 7.59 electrons, and dxy + dx²−y² − (dxz + dyz)/2 − dz² is −0.01, with z along the axis of Vzz. These counts move charge from anions to cations, so they compare only between sites with like neighbours, and to about 0.03 electron. A positive imbalance makes Vzz more positive, but uneven p orbitals, which aren't counted, often outweigh it."]}, "run_times": {"this_property": ["r²SCAN single point with electric field gradients, 2 runs (12 atoms): 11 s (320 k-points) and 18 s (648 k-points) on 16 vCPUs (AMD EPYC).", "r²SCAN single point (12 atoms, 320 k-points): 17 s on 16 vCPUs (AMD EPYC).", "Together these used 12 vCPU-minutes."]}}